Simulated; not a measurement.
{"formula": "Mn4AlSnC2", "space_group": "P-6m2", "property": "magnetic moments under pressure", "method": {"name": "r²SCAN, from cells of slightly less and more volume with the shape and atoms relaxed, at 0 K", "program": "dft", "known_error": "In our tests of r²SCAN on three strongly magnetic metals, the net moment's fall with pressure was within 12% of the measured one in two of them, but three times too small in YFe₂, and in 29 crystals whose d ln m/d ln V was 1 or more, another meta-GGA found no magnetic order in half, and typically differed by a factor of two in the rest."}, "notes": ["r²SCAN can give V, Cr or Mn moments that are too large, or that the real metal lacks, and may then make it far too soft. In one test, on ten metals in which a third or more of the atoms were of those elements and had at least 1 μB, three bulk moduli were 24 to 43% below the measured ones, and the rest within 18%.", "The values leave out spin–orbit coupling.", "The remaining notes are on the crystal's structure and ground state.", "r²SCAN puts grey tin, the reference for Sn, about 0.1 eV per atom too far below white tin, the metal (against the real difference in Mehl et al., arXiv:2010.07168). So a metal's formation energy can be about 0.1 eV too high for each Sn atom, as our fit to measured intermetallics also finds, with a wide scatter. That changes its energy above the hull only where elemental Sn is a competing phase.", "r²SCAN can give a metal moments that are too large, or that the real one lacks, and can choose the wrong order."], "caution": "Some of these results are doubtful; see the notes after them.", "values": {"log_moment_slope_with_log_volume": 1.04, "hydrostatic_bulk_modulus_GPa": 114}, "structure": {"cell": {"a": 2.978, "c": 12.902}, "sites": [["Mn", "2g", 0, 0, 0.32], ["Mn", "2h", "1/3", "2/3", 0.1614], ["Al", "1a", 0, 0, 0], ["Sn", "1d", "1/3", "2/3", 0.5], ["C", "2i", "2/3", "1/3", 0.2403]], "relaxed_in": "r²SCAN", "starting_structure": "a calculated one from the Open Quantum Materials Database"}, "ground_state": {"method": "r²SCAN", "program": "dft", "energy_above_hull_meV_per_atom": 105, "magnetic_order": "antiferromagnetic"}, "notes_on_the_results": {"notes": ["With 2% less and more volume (steps of 0.02 in ln V), and the shape and atoms relaxed, in the same magnetic order, the pressure changes by +2.47 and −2.08 GPa, which is a bulk modulus of 114 GPa. Each 1% of volume changes a by 0.31% and c by 0.37%.", "The integral of the spin density's size, which is 1.52 μB per atom, changes by −1.99% when squeezed and by +2.16% when stretched, so d ln m/d ln V is 1.04.", "Its elastic constants give a hydrostatic bulk modulus of 108 GPa instead, so the modulus and any slopes are rough."]}, "run_times": {"this_property": ["r²SCAN relaxation in a fixed cell, 7 runs (16 atoms, 578 k-points, spin-polarised): from 27 s (3 steps) to 73 s (4 steps) on 16 vCPUs (Intel Xeon), summing to 5.4 min."]}}